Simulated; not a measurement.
{"formula": "LiPbP3O9", "space_group": "P-1", "property": "phonon spectrum", "method": {"name": "harmonic phonons by finite displacements in r²SCAN", "program": "The DFT code for the forces and phonopy 4.13 for the interpolation, with our own scripts for the force constants and sums", "known_error": "In our tests of r²SCAN on insulators without moments, the highest optical frequency at Γ, without any longitudinal shift, was typically 1.3% from the measured one (91 crystals) and the entropy at 298 K 1.2% (62), with nine in ten within about 6 and 4%, but one soft polar mode was 30% too low."}, "notes": ["The force constants are from frozen waves at 8 distinct wavevectors, on a superlattice that is at least 13 Å across.", "The LO–TO splitting is from Born charges and ε∞ found by perturbation theory with r²SCAN.", "The optical frequencies at Γ are without the shift of the longitudinal modes.", "The sums over the modes are given whether or not the crystal survives to each temperature, and leave out anharmonicity and thermal expansion.", "An instability between the calculated wavevectors could be missed, as could a weak one to a uniform strain.", "The Debye temperature is that of a Debye spectrum with the same mean frequency, and can lie far from the usual one, which rests on the sound waves.", "The dispersion's lines are in the reciprocal axes of the conventional cell, and run from Γ up to the wave that doubles the primitive cell. A point with * is interpolated, which is least sure for the lowest branches, and can make a real mode imaginary. At ζ = 0 the longitudinal modes have their shift for that direction.", "Wavevectors q are in the reciprocal axes of the conventional cell.", "The vibrations are calculated without spin–orbit coupling, which can shift them with such heavy atoms.", "The remaining notes are on the crystal's structure and ground state.", "The gap in r²SCAN is typically 20 to 30% too narrow, by our tests.", "With spin–orbit coupling a gap in r²SCAN is usually too narrow, so it needn't be nearer the real one than the gap without."], "values": {"has_imaginary_modes": false, "highest_frequency_cm-1": 1329, "optical_frequencies_at_gamma_cm-1": [49, 63, 68, 76, 78, 84, 85, 88, 93, 103, 115, 116, 131, 133, 139, 160, 170, 174, 175, 188, 197, 209, 217, 247, 259, 262, 268, 296, 297, 308, 321, 323, 325, 328, 341, 358, 368, 379, 381, 399, 403, 432, 438, 448, 453, 459, 476, 488, 499, 516, 527, 529, 536, 556, 559, 571, 578, 691, 705, 720, 728, 759, 764, 872, 873, 1007, 1009, 1052, 1056, 1080, 1084, 1092, 1095, 1143, 1165, 1178, 1186, 1229, 1244, 1254, 1288], "highest_longitudinal_frequency_at_gamma_cm-1": 1329, "frequencies_at_zone_boundary_cm-1": {"q = (0, 0, 1/2)": [35, 42, 47, 56, 61, 66, 70, 72, 77, 88, 95, 95, 103, 119, 128, 129, 140, 144, 151, 163, 175, 177, 182, 186, 210, 212, 248, 253, 266, 285, 303, 303, 314, 322, 330, 332, 342, 345, 367, 369, 378, 382, 393, 400, 433, 435, 455, 459, 463, 473, 484, 496, 522, 524, 526, 533, 558, 559, 574, 579, 703, 704, 720, 729, 761, 767, 873, 875, 1013, 1023, 1059, 1067, 1082, 1083, 1098, 1103, 1149, 1165, 1179, 1184, 1231, 1250, 1262, 1322], "q = (1/2, 0, 0)": [37, 40, 59, 64, 69, 75, 76, 79, 86, 98, 103, 109, 122, 123, 125, 131, 144, 152, 164, 167, 175, 179, 193, 204, 220, 223, 230, 243, 265, 270, 281, 291, 308, 316, 323, 326, 329, 335, 356, 358, 371, 381, 407, 418, 427, 428, 459, 470, 473, 478, 486, 493, 524, 531, 537, 547, 560, 581, 594, 597, 676, 683, 728, 738, 767, 772, 912, 950, 974, 1005, 1055, 1055, 1065, 1102, 1126, 1131, 1139, 1146, 1181, 1186, 1239, 1240, 1263, 1272], "q = (1/2, 0, 1/2)": [42, 57, 61, 62, 66, 70, 80, 86, 92, 102, 105, 114, 116, 119, 125, 134, 147, 153, 162, 163, 168, 184, 199, 202, 218, 232, 234, 242, 248, 266, 278, 290, 304, 310, 324, 331, 336, 338, 350, 361, 366, 377, 412, 419, 426, 437, 461, 469, 473, 481, 487, 498, 518, 519, 535, 547, 558, 567, 590, 592, 675, 685, 729, 739, 771, 772, 921, 927, 979, 984, 1056, 1056, 1071, 1095, 1130, 1130, 1133, 1152, 1179, 1187, 1240, 1244, 1274, 1277], "q = (0, 1/2, 0)": [43, 45, 47, 47, 66, 73, 77, 81, 94, 98, 103, 105, 113, 115, 126, 133, 141, 155, 156, 170, 172, 177, 201, 203, 210, 214, 242, 251, 255, 275, 297, 297, 310, 317, 324, 333, 335, 354, 358, 369, 384, 392, 402, 405, 428, 443, 444, 457, 468, 470, 493, 494, 522, 528, 529, 538, 555, 560, 573, 578, 689, 710, 722, 727, 752, 770, 872, 874, 1010, 1013, 1060, 1061, 1079, 1083, 1092, 1093, 1143, 1164, 1197, 1202, 1225, 1252, 1296, 1302], "q = (1/2, 1/2, 0)": [44, 60, 61, 66, 69, 73, 77, 81, 98, 98, 106, 107, 123, 124, 137, 142, 149, 153, 160, 173, 176, 176, 197, 207, 219, 227, 234, 243, 251, 277, 288, 293, 301, 312, 331, 332, 334, 343, 344, 359, 384, 386, 409, 415, 427, 429, 457, 473, 476, 480, 486, 488, 521, 528, 537, 545, 560, 565, 588, 592, 677, 679, 728, 734, 770, 771, 920, 926, 980, 986, 1052, 1055, 1062, 1079, 1124, 1127, 1134, 1146, 1202, 1204, 1243, 1251, 1266, 1276], "q = (0, 1/2, 1/2)": [45, 51, 51, 53, 69, 72, 78, 85, 92, 95, 100, 101, 117, 121, 132, 137, 145, 149, 156, 164, 172, 175, 186, 200, 204, 209, 239, 242, 269, 285, 289, 310, 318, 321, 334, 341, 342, 352, 361, 373, 389, 390, 396, 402, 435, 435, 450, 453, 462, 470, 484, 493, 520, 523, 527, 533, 554, 560, 571, 580, 698, 708, 724, 726, 752, 773, 872, 875, 1005, 1021, 1053, 1076, 1077, 1086, 1093, 1112, 1140, 1164, 1194, 1208, 1233, 1237, 1254, 1327], "q = (1/2, 1/2, 1/2)": [54, 55, 60, 65, 71, 80, 81, 88, 91, 102, 105, 109, 127, 127, 139, 140, 156, 158, 160, 164, 172, 178, 199, 209, 215, 231, 237, 239, 248, 266, 286, 291, 295, 308, 333, 334, 335, 340, 352, 362, 381, 381, 413, 419, 428, 432, 459, 470, 473, 482, 486, 488, 520, 524, 537, 544, 553, 557, 586, 590, 678, 680, 729, 736, 769, 774, 918, 924, 975, 981, 1055, 1056, 1077, 1085, 1123, 1124, 1134, 1147, 1196, 1211, 1233, 1236, 1281, 1281]}, "dispersion_cm-1": {"(ζ, 0, 0)": {"ζ = 0": [0, 0, 0, 49, 63, 68, 76, 78, 85, 87, 89, 103, 112, 115, 120, 132, 133, 139, 160, 170, 175, 175, 188, 197, 209, 218, 250, 260, 262, 268, 296, 300, 308, 323, 323, 325, 328, 341, 357, 368, 381, 383, 399, 403, 432, 438, 448, 453, 476, 488, 499, 515, 522, 527, 536, 551, 556, 559, 578, 582, 691, 705, 728, 736, 759, 764, 872, 947, 1009, 1011, 1056, 1077, 1084, 1088, 1095, 1105, 1144, 1165, 1182, 1186, 1229, 1244, 1254, 1288], "ζ = 1/4*": [25, 29, 54, 59, 66, 69, 73, 80, 88, 97, 103, 112, 115, 118, 125, 126, 141, 146, 158, 168, 175, 176, 178, 199, 212, 219, 243, 253, 266, 274, 289, 296, 309, 317, 322, 327, 330, 338, 354, 363, 373, 379, 406, 414, 427, 433, 455, 461, 464, 490, 503, 506, 515, 522, 539, 547, 559, 575, 584, 591, 683, 693, 727, 740, 762, 768, 889, 949, 995, 1007, 1060, 1063, 1065, 1099, 1111, 1120, 1140, 1160, 1181, 1186, 1232, 1243, 1257, 1282], "ζ = 1/2": [37, 40, 59, 64, 69, 75, 76, 79, 86, 98, 103, 109, 122, 123, 125, 131, 144, 152, 164, 167, 175, 179, 193, 204, 220, 223, 230, 243, 265, 270, 281, 291, 308, 316, 323, 326, 329, 335, 356, 358, 371, 381, 407, 418, 427, 428, 459, 470, 473, 478, 486, 493, 524, 531, 537, 547, 560, 581, 594, 597, 676, 683, 728, 738, 767, 772, 912, 950, 974, 1005, 1055, 1055, 1065, 1102, 1126, 1131, 1139, 1146, 1181, 1186, 1239, 1240, 1263, 1272]}, "(0, ζ, 0)": {"ζ = 0": [0, 0, 0, 49, 63, 68, 78, 81, 85, 85, 89, 103, 107, 115, 128, 133, 139, 146, 160, 174, 175, 176, 188, 197, 209, 219, 250, 262, 263, 268, 296, 298, 308, 322, 323, 325, 337, 354, 357, 369, 381, 382, 403, 403, 432, 438, 450, 453, 461, 476, 488, 501, 527, 527, 531, 536, 556, 559, 574, 578, 693, 705, 721, 728, 759, 764, 872, 874, 1009, 1015, 1056, 1062, 1080, 1084, 1092, 1095, 1146, 1165, 1186, 1199, 1229, 1254, 1288, 1305], "ζ = 1/4*": [25, 28, 46, 51, 58, 72, 75, 78, 89, 93, 97, 104, 109, 116, 127, 132, 143, 151, 161, 169, 173, 176, 195, 198, 210, 217, 248, 252, 260, 273, 293, 302, 309, 320, 322, 330, 336, 354, 357, 370, 381, 388, 402, 405, 429, 442, 446, 456, 463, 474, 489, 499, 524, 527, 530, 538, 555, 560, 574, 578, 690, 708, 721, 728, 755, 768, 872, 874, 1009, 1014, 1058, 1062, 1080, 1083, 1091, 1094, 1144, 1165, 1191, 1201, 1227, 1253, 1291, 1304], "ζ = 1/2": [43, 45, 47, 47, 66, 73, 77, 81, 94, 98, 103, 105, 113, 115, 126, 133, 141, 155, 156, 170, 172, 177, 201, 203, 210, 214, 242, 251, 255, 275, 297, 297, 310, 317, 324, 333, 335, 354, 358, 369, 384, 392, 402, 405, 428, 443, 444, 457, 468, 470, 493, 494, 522, 528, 529, 538, 555, 560, 573, 578, 689, 710, 722, 727, 752, 770, 872, 874, 1010, 1013, 1060, 1061, 1079, 1083, 1092, 1093, 1143, 1164, 1197, 1202, 1225, 1252, 1296, 1302]}, "(0, 0, ζ)": {"ζ = 0": [0, 0, 0, 49, 63, 68, 76, 78, 85, 85, 88, 99, 103, 115, 125, 131, 133, 139, 160, 170, 175, 175, 188, 197, 209, 218, 248, 262, 268, 280, 296, 300, 308, 323, 323, 325, 337, 355, 357, 368, 381, 381, 399, 403, 432, 440, 453, 456, 463, 476, 488, 500, 519, 527, 529, 536, 556, 559, 573, 578, 701, 705, 721, 728, 759, 766, 872, 876, 1009, 1027, 1056, 1063, 1081, 1084, 1095, 1106, 1154, 1165, 1178, 1186, 1229, 1254, 1260, 1322], "ζ = 1/4*": [21, 26, 41, 50, 62, 68, 74, 76, 82, 84, 89, 99, 103, 117, 122, 128, 140, 144, 159, 167, 170, 178, 187, 190, 209, 214, 244, 260, 269, 284, 299, 305, 308, 323, 327, 329, 338, 352, 360, 372, 378, 382, 394, 403, 431, 438, 453, 458, 464, 475, 485, 498, 520, 524, 530, 535, 557, 559, 574, 578, 702, 705, 721, 729, 760, 767, 873, 876, 1011, 1025, 1057, 1065, 1081, 1084, 1096, 1105, 1151, 1165, 1179, 1185, 1230, 1252, 1261, 1322], "ζ = 1/2": [35, 42, 47, 56, 61, 66, 70, 72, 77, 88, 95, 95, 103, 119, 128, 129, 140, 144, 151, 163, 175, 177, 182, 186, 210, 212, 248, 253, 266, 285, 303, 303, 314, 322, 330, 332, 342, 345, 367, 369, 378, 382, 393, 400, 433, 435, 455, 459, 463, 473, 484, 496, 522, 524, 526, 533, 558, 559, 574, 579, 703, 704, 720, 729, 761, 767, 873, 875, 1013, 1023, 1059, 1067, 1082, 1083, 1098, 1103, 1149, 1165, 1179, 1184, 1231, 1250, 1262, 1322]}}, "density_of_states": {"bin_width_cm-1": 100, "percent_of_modes": [12, 16, 10, 13, 11, 10, 2, 5, 1, 2, 6, 6, 5, 1]}, "mean_frequency_cm-1": 495, "mean_frequency_by_element_cm-1": {"Li": 332, "Pb": 72, "P": 632, "O": 514}, "debye_temperature_of_the_mean_frequency_K": 950, "widest_gap_cm-1": 97, "branch_groups": [{"branches": 60, "range_cm-1": [0, 598], "kinetic_energy_percent": {"O": 64, "P": 16}}, {"branches": 2, "range_cm-1": [675, 710], "kinetic_energy_percent": {"O": 57, "P": 42}}, {"branches": 2, "range_cm-1": [720, 741], "kinetic_energy_percent": {"P": 52, "O": 48}}, {"branches": 2, "range_cm-1": [752, 774], "kinetic_energy_percent": {"P": 62, "O": 38}}, {"branches": 2, "range_cm-1": [871, 950], "kinetic_energy_percent": {"O": 80, "P": 20}}, {"branches": 10, "range_cm-1": [973, 1166], "kinetic_energy_percent": {"O": 78, "P": 22}}, {"branches": 2, "range_cm-1": [1178, 1211], "kinetic_energy_percent": {"O": 56, "P": 43}}, {"branches": 4, "range_cm-1": [1225, 1329], "kinetic_energy_percent": {"O": 55, "P": 45}}], "zero_point_energy_meV_per_atom": 92.0, "vibrational_free_energy_meV_per_atom": {"50 K": 92, "100 K": 90, "200 K": 80, "298 K": 65, "600 K": -15, "1000 K": -171}, "vibrational_entropy_J_per_K_mol_atoms": {"50 K": 2.0, "100 K": 5.6, "200 K": 12.4, "298 K": 18.2, "600 K": 31.5, "1000 K": 43.0}, "isochoric_heat_capacity_J_per_K_mol_atoms": {"50 K": 3.5, "100 K": 7.3, "200 K": 12.8, "298 K": 16.2, "600 K": 21.4, "1000 K": 23.4}, "isochoric_specific_heat_at_298_K_J_per_g_K": 0.504, "mean_on_site_force_constant_N_per_m": {"Li": 49, "Pb": 89, "P": 1015, "O": 376}, "rms_displacement_along_one_axis_at_298_K_Å": {"Li": 0.136, "Pb": 0.104, "P": 0.087, "O": 0.116}, "rms_displacement_along_one_axis_at_0_K_Å": {"Li": 0.091, "Pb": 0.037, "P": 0.043, "O": 0.063}, "rms_displacement_by_axis_at_298_K_Å": {"Li": {"a": 0.122, "b": 0.137, "c": 0.148}, "Pb": {"a": 0.102, "b": 0.1, "c": 0.106}, "P": {"a": 0.077, "b": 0.092, "c": 0.09}, "O": {"a": 0.109, "b": 0.122, "c": 0.116}}}, "structure": {"cell": {"a": 6.793, "b": 7.267, "c": 7.432, "alpha": 83.64, "beta": 79.53, "gamma": 82.07}, "sites": [["Li", "2i", 0.04, 0.1739, 0.1724], ["Pb", "2i", 0.4754, 0.7699, 0.8476], ["P", "2i", 0.0857, 0.6132, 0.2163], ["P", "2i", 0.2664, 0.842, 0.4395], ["P", "2i", 0.3489, 0.2808, 0.7719], ["O", "2i", 0.1262, 0.7464, 0.0491], ["O", "2i", 0.1415, 0.4098, 0.2027], ["O", "2i", 0.1494, 0.3517, 0.6924], ["O", "2i", 0.18, 0.6675, 0.3829], ["O", "2i", 0.2047, 0.8498, 0.6417], ["O", "2i", 0.233, 0.0095, 0.3103], ["O", "2i", 0.3243, 0.1138, 0.908], ["O", "2i", 0.4332, 0.4334, 0.8417], ["O", "2i", 0.4922, 0.2255, 0.5839]], "relaxed_in": "r²SCAN", "starting_structure": "a measured one from the Crystallography Open Database"}, "ground_state": {"method": "r²SCAN", "program": "dft", "energy_above_hull_meV_per_atom": 1, "magnetic_order": "none"}, "notes_on_the_results": {"notes": ["The zone's boundary is listed only where a wave doubles the cell. The softest mode there has 64% of its kinetic energy on Pb, 22% on O and 14% on P, and moves the atoms mostly along b. Pb moves furthest."]}, "run_times": {"this_property": ["r²SCAN single point, 379 runs: from 5 s (28 atoms, 32 k-points) to 25 s (56 atoms, 16 k-points) on 16 vCPUs (AMD EPYC), summing to 94 min.", "r²SCAN DFPT permittivity and Born charges with their ground state (28 atoms, 36 k-points, further k-points of its own for the field's response): 23 s on 16 vCPUs (AMD EPYC).", "phonopy, phonon spectrum and thermal properties from given force constants (28 atoms): 17 s on 4 vCPUs (AMD EPYC).", "phonopy, phonon density of states from given force constants (28 atoms): 7 s on 4 vCPUs (AMD EPYC).", "phonopy, phonon dispersion from given force constants (28 atoms): 3 s on 4 vCPUs (AMD EPYC).", "Together these used 25 vCPU-hours."]}}